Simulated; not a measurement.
{"formula": "Ni2RhGe", "space_group": "Fmmm", "property": "Bader charges", "method": {"name": "r²SCAN, with Bader's analysis of the density", "program": "our DFT code", "known_error": "In our tests on over 100 crystals, our DFT code's and VASP's mean charges of an element differed by 0.01 e in the median, and by about 0.3 e at most, in perchlorates, where our DFT code's match a calculation with all the electrons."}, "notes": ["A Bader charge is not an oxidation state: in a salt it's usually smaller, and in an alloy it also counts how the atoms share the space.", "Our own script averages the atoms' charges, and gives any maximum of the density on a bond between two like atoms of a non-metal or metalloid to those atoms.", "Electrons between the atoms, as in an electride, count as an atom's unless the density has a maximum there.", "The remaining notes are on the crystal's structure and ground state.", "r²SCAN can give a metal moments that are too large, or that the real one lacks, and can choose the wrong order."], "values": {"mean_charges_e": {"Ni": 0.04, "Rh": -0.43, "Ge": 0.35}, "mean_basin_volumes_Å3": {"Ni": 10.8, "Rh": 14.8, "Ge": 12.2}}, "structure": {"cell": {"a": 6.95, "b": 7.35, "c": 7.603}, "sites": [["Ni", "8f", 0.25, 0.25, 0.25], ["Ni", "8i", 0, 0, 0.2269], ["Rh", "8g", 0.2858, 0, 0], ["Ge", "8h", 0, 0.2294, 0]], "relaxed_in": "r²SCAN", "starting_structure": "a calculated one from the Alexandria database"}, "ground_state": {"method": "r²SCAN", "program": "our DFT code", "energy_above_hull_meV_per_atom": 57, "magnetic_order": "ferromagnetic"}, "run_times": {"this_property": ["Our DFT code, r²SCAN single point with Bader charges (8 atoms, 10×10×10 k-mesh, spin-polarised): 43 s on 16 vCPUs (AMD EPYC)."]}}